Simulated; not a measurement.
{"formula": "KHgAs", "space_group": "P6_3/mmc", "property": "Seebeck coefficient against doping and temperature", "of": {"carriers": "holes"}, "method": {"name": "Boltzmann equation at a constant relaxation time, on r²SCAN's bands with spin–orbit coupling and without rVV10", "program": "The DFT code and BoltzTraP2 26.3.1", "known_error": "In our tests on six undoped semimetals at 300 K, it had the wrong sign in four, and missed the measured coefficients by 9 to 177 μV/K. In later tests with the DFT code on ScAs and WSi₂, whose bands overlap by over 1 eV, it had the right signs, and missed their small coefficients by up to 7 μV/K. In our tests on 18 doped crystals with gaps under 1 eV in r²SCAN, it missed 76 measured coefficients by 24 μV/K in the median, and nine in ten by under 100. Our checks add no k-points between the lines that a note describes, so a value can occasionally be off by several times what they show, above all where many bands cross near an edge, as in a supercell."}, "notes": ["The undoped values hang on the gap, and the coefficient above all on the assumption that electrons and holes have the same relaxation time.", "Each mass is that of one parabolic band with as many holes and the same conductivity or Seebeck coefficient. Those are of the holes alone, and count the undoped crystal's own among them.", "While one sign of carrier conducts, the coefficient depends on how the relaxation time changes with energy, and not on its length. The second set of values has scattering in proportion to the density of states, which in doped crystals missed measurements by more, nearly always falling short, and sometimes had the wrong sign.", "The highest power factor is sought among the dopings of 10¹⁷ to 10²¹ per cm³ that give the coefficient the carriers' own sign, and leave the Fermi level within 0.5 eV of the gap.", "Doping only moves the Fermi level in the static crystal's bands, which is crude at 10²¹ per cm³. Phonon drag and polarons are left out, and whether the crystal can be so doped or so heated isn't calculated."], "caution": "Some of these results are doubtful; see the notes after them.", "structure": {"cell": {"a": 4.54, "c": 9.733}, "sites": [["K", "2a", 0, 0, 0], ["Hg", "2c", "1/3", "2/3", 0.25], ["As", "2d", "1/3", "2/3", 0.75]], "relaxed_in": "r²SCAN+rVV10", "starting_structure": "a measured one from the Crystallography Open Database"}, "values": {"net_doping_per_cm3": [1e+18, 1e+19, 1e+20, 1e+21], "seebeck_coefficient_microvolt_per_K": {"300 K": [-71, 8, 138, 26], "600 K": [-77, -58, 109, 52], "900 K": [-74, -65, 39, 77]}, "seebeck_coefficient_with_scattering_by_density_of_states_microvolt_per_K": {"300 K": [-126, -141, 43, 24], "600 K": [-106, -111, -86, 46], "900 K": [-105, -106, -104, 53]}, "seebeck_coefficient_by_axis_microvolt_per_K": {"a": {"300 K": [-73, 6, 139, 26], "600 K": [-78, -59, 109, 53], "900 K": [-75, -66, 39, 77]}, "c": {"300 K": [39, 116, 100, -45], "600 K": [36, 51, 98, -51], "900 K": [59, 62, 81, 98]}}, "conductivity_over_relaxation_time_1e18_per_ohm_m_s": {"300 K": [1.9, 1.7, 5.0, 43], "600 K": [5.9, 5.5, 6.3, 42], "900 K": [11, 10, 9.5, 41]}, "conductivity_over_relaxation_time_by_axis_1e18_per_ohm_m_s": {"a": {"300 K": [2.8, 2.5, 7.3, 64], "600 K": [8.7, 8.2, 9.3, 63], "900 K": [16, 15, 14, 62]}, "c": {"300 K": [0.079, 0.089, 0.35, 0.27], "600 K": [0.17, 0.17, 0.27, 0.32], "900 K": [0.2, 0.2, 0.26, 0.42]}}, "undoped_seebeck_coefficient_microvolt_per_K": {"300 K": -78, "600 K": -79, "900 K": -75}, "undoped_seebeck_coefficient_with_scattering_by_density_of_states_microvolt_per_K": {"300 K": -124, "600 K": -106, "900 K": -105}, "undoped_seebeck_coefficient_by_axis_microvolt_per_K": {"a": {"300 K": -80, "600 K": -80, "900 K": -76}, "c": {"300 K": 28, "600 K": 35, "900 K": 58}}, "undoped_conductivity_over_relaxation_time_1e18_per_ohm_m_s": {"300 K": 1.9, "600 K": 5.9, "900 K": 11}, "undoped_conductivity_over_relaxation_time_by_axis_1e18_per_ohm_m_s": {"a": {"300 K": 2.9, "600 K": 8.8, "900 K": 16}, "c": {"300 K": 0.079, "600 K": 0.17, "900 K": 0.2}}, "undoped_carriers_of_each_sign_per_cm3": {"300 K": 7.3e+18, "600 K": 2.5e+19, "900 K": 4.8e+19}, "fermi_level_below_the_valence_band_top_eV": {"300 K": [-0.05, -0.04, 0.03, 0.28], "600 K": [-0.09, -0.08, 0.0, 0.28], "900 K": [-0.12, -0.11, -0.03, 0.27]}, "conductivity_mass_in_electron_masses": {"300 K": [0.57, 0.57, 0.58, 0.66], "600 K": [0.59, 0.59, 0.6, 0.67], "900 K": [0.62, 0.62, 0.62, 0.69]}, "seebeck_mass_in_electron_masses": {"300 K": [1.5, 1.4, 1.3, 0.86], "600 K": [1.2, 1.2, 1.2, 0.89], "900 K": [1.1, 1.1, 1.1, 0.91]}, "highest_power_factor_over_relaxation_time_1e10_W_per_m_K2_s": {"300 K": 9.7, "600 K": 20, "900 K": 29}, "doping_at_that_power_factor_per_cm3": {"300 K": 1e+20, "600 K": 4e+20, "900 K": 6e+20}, "seebeck_coefficient_at_that_power_factor_microvolt_per_K": {"300 K": 125, "600 K": 109, "900 K": 106}, "gap_of_these_bands_eV": 0.03}, "ground_state": {"method": "r²SCAN+rVV10", "program": "dft", "energy_above_hull_meV_per_atom": 0, "magnetic_order": "none"}, "notes_on_the_results": {"notes": ["The undoped crystal's own electrons and holes change the coefficient by 10 μV/K or more up to 10²⁰ per cm³ at 300 K, up to 10²⁰ at 600 K and up to 10²⁰ at 900 K, and the second set's often at heavier doping and lower temperature too. Those values, of which some even have their sign reversed, hang on the gap, and on giving electrons and holes the same relaxation time. r²SCAN usually makes a gap too narrow.", "The bands have a gap of 0.03 eV, against an overlap of 0.07 eV without spin–orbit coupling. A narrow gap or an overlap can change much with the method, and these results with it.", "Within 0.3 eV of their top, the valence bands have maxima at a point near k = (0.03, 0.02, 0) (one valley). Here k is in the reciprocal axes of the conventional cell. Valleys with a barrier of under 15 meV between them count as one. Where two bands cross, the interpolation can make the crossing look like a valley.", "The sums count the calculated bands' states within 1.2 eV of the band edges, with BoltzTraP2's limit on the Fermi function's argument (fd._FD_XMAX) set to 60. For the second set, our script finds the mean squared velocity at each energy in bins of 0.005 meV, on up to eight randomly shifted k-meshes.", "BoltzTraP2 interpolated the bands from 175 k-points that symmetry leaves distinct, and misses further points near the edges by about 1 meV. The crystal's lattice planes lie up to 9.7 Å apart, so each k-point near a band edge was put on a line of 16 across the zone, at right angles to those planes. As a check, the sums were repeated with lines of half as many, and with a Fourier series that is smoother from one line to the next, and on a coarser mesh of the interpolated bands, each time with other random shifts. That changes the given tables of Seebeck coefficients and conductivities by 5% or less, with a coefficient's size taken as at least 86 μV/K and at most 500.", "If the real crystal has a gap, even HSE06 may leave it too narrow or closed, since the structure was relaxed without one, which can move the bonds that set it.", "The values without an axis are for grains of all orientations side by side. It can conduct under 5% as well along c as it does at best, so the coefficient there is of little use, and a few carriers of the other sign can set it.", "The remaining notes are on the crystal's structure and ground state.", "Learned potentials relaxed some other structures of this formula and put them higher, and DFT didn't calculate them, so one may still be lower.", "The ground state's bands, in r²SCAN+rVV10, touch or overlap only slightly, and that functional can close a real gap."]}, "run_times": {"this_property": ["r²SCAN single point, 3 runs (6 atoms): from 4 s (256 k-points) to 11 s (605 k-points) on 4 vCPUs (AMD EPYC), summing to 20 s.", "r²SCAN single point with band energies, 3 runs (6 atoms, 324 k-points): from 9 s (bands at 20 k-points) to 12 s (bands at 129 k-points) on 4 vCPUs (AMD EPYC), summing to 31 s.", "r²SCAN single point with band energies (6 atoms, 324 k-points, bands at 361 k-points): 12 s on 16 vCPUs (AMD EPYC).", "r²SCAN+SOC single point with band energies, 4 runs (6 atoms, 405 k-points): from 9 s (bands at 30 k-points) to 12 s (bands at 66 k-points) on 16 vCPUs (AMD EPYC), summing to 41 s.", "r²SCAN+SOC single point with band energies (6 atoms, 405 k-points, bands at 40 k-points): 64 s on 4 vCPUs (Intel Xeon).", "BoltzTraP2, band interpolation and Boltzmann transport, 4 runs (6 atoms, 6 bands): from 12 s to 29 s (both of those: 175 irreducible k-points) on 4 vCPUs (Intel Xeon), summing to 82 s.", "BoltzTraP2, band interpolation and search for valleys (6 atoms, 6 bands, 141 irreducible k-points): 7 s on 4 vCPUs (Intel Xeon).", "Together these used 28 vCPU-minutes."]}}